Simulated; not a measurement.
{"formula": "ZrTi2Sn", "space_group": "Cmcm", "property": "relaxed structure and formation energy", "method": {"name": "r²SCAN", "program": "dft", "known_error": "On alloys and other crystals with few anions or none in our tests, it missed measured formation enthalpies by 0.05 eV per atom and volumes by 1.5% on average. Its competing phases and elements may have used any of our builds. Put on one zero, their energies agreed within 0.13 meV per atom in nine of ten, but about one magnetic run in fifty ended in another state."}, "notes": ["A learned potential took the relaxation's first steps, and DFT finished it. No distortion of lower symmetry was looked for, except any that an order of spins or orbitals brings, so the crystal may be unstable against one.", "The values with spin–orbit coupling rest on a further run, with no atom moved and the spins started along c. All the others leave it out.", "The hull is built from a list of measured and predicted phases of these elements, in the same method. Most of those were relaxed by a learned potential and then loosely by DFT, which in a few left the potential's cell as it was.", "In our tests the cohesive energies of 22 transition metals missed by 0.4 eV per atom on average, and a compound carries its elements' errors in proportion.", "The states at the Fermi level are averaged over about 0.1 eV.", "A label such as Ti1 counts that element's sites, in the structure's order.", "Our list of phases has no other structure of this formula, so none was compared.", "r²SCAN puts grey tin, the reference for Sn, about 0.1 eV per atom too far below white tin, the metal (against the real difference in Mehl et al., arXiv:2010.07168). So a metal's formation energy can be about 0.1 eV too high for each Sn atom, as our fit to measured intermetallics also finds, with a wide scatter. That changes its energy above the hull only where elemental Sn is a competing phase."], "caution": "Some of these results are doubtful; see the notes after them.", "structure": {"cell": {"a": 3.995, "b": 20.075, "c": 4.014}, "sites": [["Zr", "4c", 0, 0.1964, 0.25], ["Ti", "4c", 0, 0.5505, 0.25], ["Ti", "4c", 0, 0.9494, 0.25], ["Sn", "4c", 0, 0.3436, 0.25]], "relaxed_in": "r²SCAN", "before_relaxation": {"source": "a guess, made by putting other elements into another crystal's structure, and relaxing or resizing it with learned potentials", "space_group": "Cmcm", "cell": {"a": 4.023, "b": 20.085, "c": 4.041}, "sites": [["Zr", "4c", 0, 0.1932, 0.25], ["Ti", "4c", 0, 0.55, 0.25], ["Ti", "4c", 0, 0.9511, 0.25], ["Sn", "4c", 0, 0.3418, 0.25]]}}, "values": {"formation_energy_eV_per_atom": -0.414, "energy_above_hull_meV_per_atom": 0, "cohesive_energy_eV_per_atom": 4.99, "band_gap_eV": 0.0, "states_at_fermi_level_per_eV_per_atom": 0.52, "unenhanced_sommerfeld_coefficient_mJ_per_K2_per_mol_of_atoms": 1.22, "density_g_per_cm3": 6.31, "volume_Å3_per_atom": 20.12, "magnetic_order": "antiferromagnetic", "kind_of_order_is_decided_in_this_method": false, "net_moment_μB_per_formula_unit": 0.0, "formation_energy_with_spin_orbit_eV_per_atom": -0.416, "band_gap_with_spin_orbit_eV": 0.0, "states_at_fermi_level_with_spin_orbit_per_eV_per_atom": 0.52, "dimensions_of_bonding": 3, "is_polar": false, "nearest_neighbours_Å": {"Ti–Ti": 2.83, "Ti–Sn": 2.92, "Zr–Sn": 2.94}, "neighbours": {"Zr": "5 Sn (4 at 2.94 and 1 at 2.95 Å), 4 Ti at 3.55 Å and 4 Zr at 3.56 Å", "Ti1": "8 Ti (4 at 2.83 and 4 at 2.85 Å), 2 Sn at 2.92 Å and 2 Zr at 3.55 Å", "Ti2": "8 Ti (4 at 2.83, 2 at 2.85 and 2 at 2.86 Å), 2 Sn at 2.92 Å and 2 Zr at 3.55 Å", "Sn": "4 Ti at 2.92 Å and 5 Zr (4 at 2.94 and 1 at 2.95 Å)"}, "shortest_distances_of_other_pairs_Å": {"Sn–Sn": 4.0}, "lowest_mixture_of_other_formulas": [{"formula": "ZrTiSn", "space_group": "P4/nmm", "share_of_atoms": 0.75, "formation_energy_eV_per_atom": -0.531, "structure_is_from": "Alexandria"}, {"formula": "Ti", "share_of_atoms": 0.25}], "energy_above_that_mixture_meV_per_atom": -16}, "notes_on_the_results": {"notes": ["The formation energy is relative to ω-Zr (lower in r²SCAN than its usual form), ω-Ti (lower in r²SCAN than its usual form) and grey Sn.", "The relaxed crystal is itself among the listed phases, one built by analogy with a form of ZrTi₂Sb.", "The magnetic order is undecided, since the lowest states are too close to rank with confidence. Only some starts reach its moments, and DFT often gives such a metal moments that the real one lacks, so this one's may not be real."]}, "run_times": {"relaxation_and_ground_state": ["The learned potential PET-MAD, first guess at the structure, which DFT may not use (8 atoms): 15 s on 4 vCPUs (AMD EPYC).", "r²SCAN single point, 10 runs (8 atoms): from 10 s (60 k-points, spin-polarised) to 55 s (280 k-points, spin-polarised, light settings) on 4 vCPUs (AMD EPYC), summing to 4.7 min.", "r²SCAN single point, 4 runs (16 atoms, spin-polarised): from 17 s to 64 s (both of those: 140 k-points, light settings) on 16 vCPUs (AMD EPYC), summing to 2.1 min.", "r²SCAN relaxation, 3 runs: from 12 s (8 atoms, 270 k-points, 6 steps) to 28 s (16 atoms, 120 k-points, spin-polarised, 5 steps) on 16 vCPUs (AMD EPYC), summing to 54 s.", "r²SCAN single point with band energies (16 atoms, 280 k-points, bands at 222 k-points, spin-polarised): 64 s on 16 vCPUs (AMD EPYC).", "r²SCAN single point with density of states (16 atoms, 70 k-points, 560-point k-mesh for the density of states, spin-polarised): 26 s on 16 vCPUs (AMD EPYC).", "r²SCAN+SOC single point with density of states (16 atoms, 70 k-points, 560-point k-mesh for the density of states): 10 min on 16 vCPUs (AMD EPYC).", "Together these used 4.2 vCPU-hours."]}}